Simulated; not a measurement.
{"formula": "TiCr2Mn", "space_group": "F-43m", "property": "Bader charges", "method": {"name": "r²SCAN, with Bader's analysis of the density", "program": "our DFT code", "known_error": "In our tests on over 100 crystals, our DFT code's and VASP's mean charges of an element differed by 0.01 e in the median, and by about 0.3 e at most, in perchlorates, where our DFT code's match a calculation with all the electrons."}, "notes": ["Sites are numbered by element in the order of the structure's list, and are given only where an element's atoms differ by 0.05 e or more.", "A Bader charge is not an oxidation state: in a salt it's usually smaller, and in an alloy it also counts how the atoms share the space.", "Our own script averages the atoms' charges, and gives any maximum of the density on a bond between two like atoms of a non-metal or metalloid to those atoms.", "Electrons between the atoms, as in an electride, count as an atom's unless the density has a maximum there.", "The remaining notes are on the crystal's structure and ground state.", "r²SCAN puts the magnetic metals Cr, Fe and Co too low in energy beside many of their compounds, so one that has been made can seem unstable, most of all where that element is among its competing phases.", "r²SCAN can give a metal moments that are too large, or that the real one lacks, and can choose the wrong order.", "r²SCAN's large moments on Cr made several metals' volumes over 5% too large in our tests."], "values": {"mean_charges_e": {"Ti": 1.08, "Cr": -0.14, "Mn": -0.79}, "charges_of_unlike_sites_e": {"Cr1": 0.0, "Cr2": -0.28}, "mean_basin_volumes_Å3": {"Ti": 10.2, "Cr": 13.7, "Mn": 15.5}}, "structure": {"cell": {"a": 5.969}, "sites": [["Ti", "4a", 0, 0, 0], ["Cr", "4b", 0.5, 0.5, 0.5], ["Cr", "4c", 0.25, 0.25, 0.25], ["Mn", "4d", 0.75, 0.75, 0.75]], "relaxed_in": "r²SCAN", "starting_structure": "a calculated one from the Open Quantum Materials Database"}, "ground_state": {"method": "r²SCAN", "program": "our DFT code", "energy_above_hull_meV_per_atom": 102, "magnetic_order": "ferrimagnetic"}, "run_times": {"this_property": ["Our DFT code, r²SCAN single point with Bader charges (4 atoms, 16×16×16 k-mesh, spin-polarised): 59 s on 4 vCPUs (AMD EPYC)."]}}